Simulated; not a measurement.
{"formula": "Cs2CeSc2S6", "space_group": "C2/m", "property": "electric field gradients and quadrupole couplings", "method": {"name": "r²SCAN+rVV10", "program": "dft", "known_error": "In our tests on 74 crystals, 83 quadrupole couplings of various elements lay typically 10% from the measured ones, and within 25% four times in five, though small ones can be far off."}, "notes": ["The gradients are for atoms at rest. Vzz is the tensor's principal value of largest size. A coupling is the size of eQVzz/h, for the isotope's tabulated quadrupole moment Q (Stone, IAEA, INDC(NDS)-0833, 2021). A site's number counts its element's sites in the structure's order.", "Spin–orbit coupling is left out, which can move the gradients at and beside Ce. In our tests it moved some heavy elements' by next to nothing, and Bi's in Bi₂Se₃ by over half.", "The remaining notes are on the crystal's structure and ground state.", "r²SCAN leaves the 4f electron of trivalent Ce at the Fermi level, which can make an insulator a metal. A partly filled 4f shell has several states in r²SCAN, and a calculation can end in one that is up to 0.1 eV per atom above the lowest.", "The gap in r²SCAN+rVV10 is typically 20 to 30% too narrow, by our tests."], "caution": "Some of these results are doubtful; see the notes after them.", "values": {"sites": {"Cs": {"Vzz_1e21_V_per_m2": -15.1, "asymmetry": 0.02, "isotope": "133Cs", "quadrupole_coupling_size_MHz": 1.25, "highest_NQR_line_MHz": 0.268}, "Ce": {"Vzz_1e21_V_per_m2": 8.66, "asymmetry": 0.04}, "Sc": {"Vzz_1e21_V_per_m2": 0.58, "asymmetry": 0.04, "Vzz_axis": "at 56° to its shortest bond (to S)", "isotope": "45Sc", "quadrupole_coupling_size_MHz": 3.1, "highest_NQR_line_MHz": 0.664}, "S1": {"Vzz_1e21_V_per_m2": -0.93, "asymmetry": 0.94, "isotope": "33S", "quadrupole_coupling_size_MHz": 1.57, "highest_NQR_line_MHz": 0.891}, "S2": {"Vzz_1e21_V_per_m2": -0.92, "asymmetry": 0.98, "isotope": "33S", "quadrupole_coupling_size_MHz": 1.55, "highest_NQR_line_MHz": 0.888}}}, "structure": {"cell": {"a": 6.681, "b": 11.645, "c": 8.432, "beta": 105.25}, "sites": [["Cs", "4g", 0, 0.1658, 0], ["Ce", "2c", 0, 0, 0.5], ["Sc", "4h", 0, 0.3333, 0.5], ["S", "4i", 0.2888, 0, 0.3253], ["S", "8j", 0.23, 0.1728, 0.6737]], "relaxed_in": "r²SCAN+rVV10", "starting_structure": "a calculated one from the Alexandria database"}, "ground_state": {"method": "r²SCAN+rVV10", "program": "dft", "energy_above_hull_meV_per_atom": 10, "magnetic_order": "none"}, "notes_on_the_results": {"notes": ["Where the asymmetry is near 1, Vzz's sign and axis say little.", "The remaining notes are on the crystal's structure and ground state.", "Its Ce comes out tetravalent, with no moment, which is doubtful in a compound without N, O, F or Cl: in our tests Ce was trivalent in all 30 such compounds that had a gap and a measured structure, though most of their formulas ask for that. So the real crystal, if it exists, may have moments on Ce, and then a narrower gap or none, whatever the method's usual error."]}, "run_times": {"this_property": ["r²SCAN+rVV10 single point with electric field gradients (11 atoms, 120 k-points): 17 s on 16 vCPUs (Intel Xeon)."]}}